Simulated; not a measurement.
{"formula": "Ag2Ga2Sn", "space_group": "P4/mbm", "property": "electric field gradients and quadrupole couplings", "method": {"name": "r²SCAN", "program": "dft", "known_error": "In our tests on 74 crystals, 83 quadrupole couplings of various elements lay typically 10% from the measured ones, and within 25% four times in five, though small ones can be far off."}, "notes": ["The gradients are for atoms at rest. Vzz is the tensor's principal value of largest size. A coupling is the size of eQVzz/h, for the isotope's tabulated quadrupole moment Q (Stone, IAEA, INDC(NDS)-0833, 2021).", "Spin–orbit coupling is left out, which can move the gradients at and beside Sn. In our tests it moved some heavy elements' by next to nothing, and Bi's in Bi₂Se₃ by over half.", "The remaining notes are on the crystal's structure and ground state.", "r²SCAN puts grey tin, the reference for Sn, about 0.1 eV per atom too far below white tin, the metal (against the real difference in Mehl et al., arXiv:2010.07168). So a metal's formation energy can be about 0.1 eV too high for each Sn atom, as our fit to measured intermetallics also finds, with a wide scatter. That changes its energy above the hull only where elemental Sn is a competing phase."], "caution": "Some of these results are doubtful; see the notes after them.", "structure": {"cell": {"a": 7.97, "c": 3.081}, "sites": [["Ag", "4g", 0.1279, 0.6279, 0], ["Ga", "4h", 0.3294, 0.8294, 0.5], ["Sn", "2a", 0, 0, 0]], "relaxed_in": "r²SCAN", "starting_structure": "a calculated one from the Alexandria database"}, "values": {"sites": {"Ag": {"Vzz_1e21_V_per_m2": -1.02, "asymmetry": 0.65}, "Ga": {"Vzz_1e21_V_per_m2": 5.23, "asymmetry": 0.92, "Vzz_axis": "at right angles to c", "isotope": "69Ga", "quadrupole_coupling_size_MHz": 21.6, "highest_NQR_line_MHz": 12.2}, "Sn": {"Vzz_1e21_V_per_m2": -7.67, "asymmetry": 0.0}}}, "ground_state": {"method": "r²SCAN", "program": "dft", "energy_above_hull_meV_per_atom": 161, "magnetic_order": "none"}, "notes_on_the_results": {"notes": ["By Löwdin's projections, Ga's p orbital along the axis of Vzz holds 0.59 electrons, and the two across it 0.76 each on average. These counts move charge from anions to cations, so they compare only between sites with like neighbours, and to about 0.03 electron. In our tests an imbalance of under 0.2 electron followed the gradient poorly.", "At Ag and Sn, a coarser mesh of k-points may change the gradient by up to a quarter, or by 0.04 × 10²¹ V/m² where it is small.", "Where the asymmetry is near 1, Vzz's sign and axis say little."]}, "run_times": {"this_property": ["r²SCAN single point with electric field gradients (10 atoms, 2,106 k-points): 24 s on 16 vCPUs (Intel Xeon).", "r²SCAN single point with electric field gradients (10 atoms, 936 k-points): 54 s on 4 vCPUs (Intel Xeon).", "r²SCAN single point (10 atoms, 450 k-points): 39 s on 4 vCPUs (Intel Xeon).", "Together these used 13 vCPU-minutes."]}}